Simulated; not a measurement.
{"formula": "TlScF4", "space_group": "C2/c", "property": "effective masses", "method": {"name": "r²SCAN without spin–orbit coupling or phonons, as the bare bands' conductivity masses, averaged over each edge's carriers at 300 K", "program": "The DFT code and BoltzTraP2 26.3.1", "known_error": "Without spin–orbit coupling, masses in compounds of Tl, Pb, Bi, Po or At can be far off, and in our tests on two lead chalcogenides were about four times the measured ones or more."}, "notes": ["A carrier's mass is the harmonic mean over directions.", "The distance to the next band is the least at one k-point, among the states within 0.1 eV of the edge.", "Spin–orbit coupling on its heavy atoms can change the masses markedly.", "Coordinates of k are in the reciprocal axes of the conventional cell.", "The remaining notes are on the crystal's structure and ground state.", "The gap of a halide in r²SCAN is typically 25 to 35% too narrow, by our tests.", "With spin–orbit coupling a gap in r²SCAN is usually too narrow, so it needn't be nearer the real one than the gap without."], "values": {"electron_mass_mₑ": 1.1, "electron_masses_by_direction_mₑ": {"along b": 0.71, "at 5° from c": 1.0, "at 5° from the normal to the bc plane": 2.6}, "electron_density_of_states_mass_mₑ": 3.0, "effective_density_of_conduction_states_at_300_K_per_cm3": 1.3e+20, "conduction_bottom_at": "near k = (0.46, 0.52, −0.43)", "distance_to_the_next_conduction_band_eV": 0.05, "hole_mass_mₑ": 2.3, "hole_masses_by_direction_mₑ": {"at 4° from c": 1.1, "along b": 3.2, "at 4° from the normal to the bc plane": 7.8}, "hole_density_of_states_mass_mₑ": 2.6, "effective_density_of_valence_states_at_300_K_per_cm3": 1e+20, "valence_top_at": "Γ", "distance_to_the_next_valence_band_eV": 0.87}, "structure": {"cell": {"a": 13.614, "b": 5.314, "c": 5.691, "beta": 107.24}, "sites": [["Tl", "4e", 0, 0.2343, 0.25], ["Sc", "4c", 0.25, 0.25, 0], ["F", "8f", 0.1076, 0.3761, 0.9308], ["F", "8f", 0.2093, 0.0472, 0.6802]], "relaxed_in": "r²SCAN", "starting_structure": "a calculated one from the Alexandria database"}, "ground_state": {"method": "r²SCAN", "program": "dft", "energy_above_hull_meV_per_atom": 0, "magnetic_order": "none"}, "run_times": {"this_property": ["r²SCAN single point with band energies, 5 runs (12 atoms, 48 k-points): from 6 s (bands at 86 k-points) to 12 s (bands at 320 k-points) on 16 vCPUs, summing to 40 s.", "r²SCAN single point with band energies (12 atoms, 48 k-points, bands at 1 k-point): 7 s on 4 vCPUs (Intel Xeon).", "BoltzTraP2, band interpolation and Boltzmann transport (12 atoms, 6 bands, 578 irreducible k-points): 7 s on 4 vCPUs (Intel Xeon).", "Together these used 12 vCPU-minutes."]}}